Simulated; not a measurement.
{"formula": "FeNi3", "space_group": "P4/mmm", "property": "plasma frequency and Fermi velocity", "method": {"name": "r²SCAN", "program": "The DFT code and BoltzTraP2 26.3.1", "known_error": "In our tests on 28 metals, its plasma frequencies missed the measured ones by 13% in the median and were mostly too high, most of all in the magnets Fe and FeSn, at 1.7 and 2.6 times the measured."}, "notes": ["BoltzTraP2 interpolated the bands from 420 irreducible k-points. The sums over the Fermi surface are at 300 K, without spin–orbit coupling. The plasma frequency is Drude's, unscreened. All electrons are taken to have one mean free path λ, which isn't calculated. Correlations that make electrons heavier are left out.", "These are the figures of the magnetic order that is given, and can change much with that order.", "The remaining notes are on the crystal's structure and ground state.", "r²SCAN puts the magnetic metals Cr, Fe and Co too low in energy beside many of their compounds, so one that has been made can seem unstable, most of all where that element is among its competing phases.", "r²SCAN can give a metal moments that are too large, or that the real one lacks, and can choose the wrong order."], "values": {"plasma_frequency_eV": 6.94, "rms_fermi_velocity_1e5_m_per_s": 3.94, "resistivity_times_mean_free_path_1e-16_ohm_m2": 5.98, "lowest_plasma_frequency_eV": 6.25, "highest_plasma_frequency_eV": 7.25, "resistivity_times_mean_free_path_along_best_axis_1e-16_ohm_m2": 5.1, "resistivity_times_mean_free_path_along_worst_axis_1e-16_ohm_m2": 9.13, "spin_polarisation_of_current_percent": 44}, "structure": {"cell": {"a": 2.48, "c": 7.052}, "sites": [["Fe", "1a", 0, 0, 0], ["Ni", "1b", 0, 0, 0.5], ["Ni", "2h", 0.5, 0.5, 0.2544]], "relaxed_in": "r²SCAN", "starting_structure": "a calculated one from the Alexandria database"}, "ground_state": {"method": "r²SCAN", "program": "dft", "energy_above_hull_meV_per_atom": 86, "magnetic_order": "ferromagnetic"}, "notes_on_the_results": {"notes": ["The plasma frequency is 7.25 eV in the ab plane and 6.25 along c, with a root mean square of 6.94.", "The resistivity times λ is 5.10 × 10⁻¹⁶ Ω m² in the ab plane and 9.13 along c, with a harmonic mean of 5.98.", "The mean plasma frequency is 5.88 eV for the majority spin and 3.68 eV for the minority spin, which add in squares. In these sums the two spins have 0.15 and 1.14 states per eV and atom, with root-mean-square velocities of 9.93 and 2.23 × 10⁵ m/s. With one relaxation time, the current's spin polarisation is 44%, in favour of the majority spin.", "The remaining notes are on the crystal's structure and ground state.", "The crystal lies 86 meV per atom above another structure of this formula, a measured one (COD 9013941) in space group Pm-3m."]}, "run_times": {"this_property": ["r²SCAN single point with band energies (4 atoms, 4,800 k-points, bands at 168 k-points, spin-polarised): 39 s on 4 vCPUs (AMD EPYC).", "r²SCAN single point with band energies, 2 runs (4 atoms, 4,800 k-points, spin-polarised): 17 s (bands at 320 k-points) and 21 s (bands at 420 k-points) on 16 vCPUs (AMD EPYC).", "BoltzTraP2, band interpolation and Boltzmann transport, 2 runs (4 atoms, 14 bands): 37 s (420 irreducible k-points) and 40 s (168 irreducible k-points) on 4 vCPUs (AMD EPYC).", "Together these used 18 vCPU-minutes."]}}